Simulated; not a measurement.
{"formula": "Sc6FeIn2", "space_group": "P-62m", "property": "magnetic moments under pressure", "method": {"name": "r²SCAN, from cells of slightly less and more volume with the shape and atoms relaxed, at 0 K", "program": "dft", "known_error": "In our tests of r²SCAN on three strongly magnetic metals, the net moment's fall with pressure was within 12% of the measured one in two of them, but three times too small in YFe₂, and in 29 crystals whose d ln m/d ln V was 1 or more, another meta-GGA found no magnetic order in half, and typically differed by a factor of two in the rest."}, "notes": ["The remaining notes are on the crystal's structure and ground state.", "r²SCAN puts the magnetic metals Cr, Fe and Co too low in energy beside many of their compounds, so one that has been made can seem unstable, most of all where that element is among its competing phases.", "r²SCAN can give a metal moments that are too large, or that the real one lacks, and can choose the wrong order."], "values": {"log_moment_slope_with_log_volume": 0.69, "hydrostatic_bulk_modulus_GPa": 68.0}, "structure": {"cell": {"a": 8.062, "c": 3.591}, "sites": [["Sc", "3f", 0.3904, 0, 0], ["Sc", "3g", 0.7616, 0, 0.5], ["Fe", "1a", 0, 0, 0], ["In", "2d", "1/3", "2/3", 0.5]], "relaxed_in": "r²SCAN", "starting_structure": "a calculated one from the Alexandria database"}, "ground_state": {"method": "r²SCAN", "program": "dft", "energy_above_hull_meV_per_atom": 60, "magnetic_order": "ferrimagnetic"}, "notes_on_the_results": {"notes": ["With 2% less and more volume (steps of 0.02 in ln V), and the shape and atoms relaxed, in the same magnetic order, the pressure changes by +1.41 and −1.31 GPa, which is a bulk modulus of 68.0 GPa. Each 1% of volume changes a by 0.30% and c by 0.40%.", "The integral of the spin density's size, which is 0.68 μB per atom, changes by −1.39% when squeezed and by +1.38% when stretched, so d ln m/d ln V is 0.69. The net moment changes by +0.029 and −0.027 μB per formula unit."]}, "run_times": {"this_property": ["r²SCAN relaxation in a fixed cell, 7 runs (9 atoms, 504 k-points, spin-polarised): from 19 s to 53 s (both of those: 1 step) on 16 vCPUs, summing to 3.7 min."]}}